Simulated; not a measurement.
{"formula": "KCu2NbSe4", "space_group": "Ama2", "property": "point defect", "of": {"defect": "N on Se's site", "site": ["Se", "4b", 0.25, 0.4972, 0.4972]}, "method": {"name": "HSE06 supercell at one k-point, with the atoms held where r²SCAN+rVV10 left them after a search in PBEsol, and corrected for its size", "program": "VASP 6.6.1, with our DFT code for the band gap and the permittivities, and pydefect 0.10.1 for the correction"}, "notes": ["Each charge's spin was chosen at a k-point that splits degenerate levels, and in PBEsol unless another came close there, so a higher one may be the true one. Only the nearest neighbours are listed, so longer bonds may be left out.", "The remaining notes are on the crystal's structure and ground state.", "r²SCAN+rVV10 puts Cu's and Ag's filled d levels too high, so such a compound's gap is typically 0.6 to 1.1 eV too narrow, and can close."], "caution": "Some of these results are doubtful; see the notes after them.", "structure": {"cell": {"a": 7.62, "b": 18.814, "c": 5.639}, "sites": [["K", "4b", 0.25, 0.1822, 0], ["Cu", "4a", 0, 0, 0.2634], ["Cu", "4b", 0.25, 0.3929, 0.2453], ["Nb", "4b", 0.25, 0.3895, 0.7454], ["Se", "4b", 0.25, 0.2868, 0.4904], ["Se", "4b", 0.25, 0.4972, 0.4972], ["Se", "8c", 0.0089, 0.1076, 0.4964]], "relaxed_in": "r²SCAN+rVV10", "starting_structure": "a measured one from the Crystallography Open Database"}, "values": {"host_band_gap_eV": 2.21, "stable_charges": [1, 0, -1], "transition_levels": [{"charges": "+1/0", "above_valence_band_eV": 0.0, "below_conduction_band_eV": 2.21}, {"charges": "0/-1", "above_valence_band_eV": 0.54, "below_conduction_band_eV": 1.67}]}, "ground_state": {"method": "r²SCAN+rVV10", "program": "our DFT code", "energy_above_hull_meV_per_atom": 0, "magnetic_order": "none"}, "notes_on_the_results": {"notes": ["Charges from +1 to −1 were calculated, in a supercell of 48 atoms whose images lie 9.5 Å apart. There, at one mean-value k-point, away from Γ, VASP relaxed twelve defect structures with PBEsol, and then, with r²SCAN+rVV10, the best at each charge that the defect held. A relaxation stops, often at its first step in the second functional, once it is predicted to gain under 4 meV more in the first or 8 meV in the second, and that gain is counted. One that runs out of steps may have up to 50 meV left. The size correction (after Kumagai and Oba) uses a static permittivity of 8.4 to 14.1 by axis. Of three sites it is on the one that is lowest at a charge of −1, by 0.00 and 0.01 eV in PBEsol. Its other charges were started only there, and on another site its levels may differ.", "VASP then ran HSE06 on four of the defect's structures and on the perfect cell, with the atoms held. Those are the states that were stable in r²SCAN or might become so, and the hybrid hasn't tested any other charge. The valence-band top is the perfect cell's highest level, moved by r²SCAN's step from its k-point to the true top, and the gap of 2.2 eV is HSE06's by our DFT code.", "As the Fermi level rises through the gap, the defect's charge goes from +1 to 0, then −1. (+1/0) lies 0.00 eV above the valence-band top and 2.21 eV below the conduction-band bottom. (0/−1) lies 0.54 eV above the valence-band top and 1.67 eV below the conduction-band bottom.", "Counting from the valence-band top, the study from r²SCAN+rVV10's energies, in the same gap, has (+1/0) at 0.23 eV; (0/−1) at 0.72 eV.", "At a charge of −1, it has 1 Nb at 1.89 Å and 3 Cu at 2.02 Å, where Se had 3 Cu at 2.42 Å and 1 Nb at 2.46 Å, and lies 0.6 Å off the site. At a charge of 0, with one unpaired electron and 60% of the atoms' spin on two Cu, one N and one Se, it has 1 Nb at 1.90 Å and 3 Cu at 2.00 Å, where Se had 3 Cu at 2.42 Å and 1 Nb at 2.46 Å, and lies 0.6 Å off the site. At a charge of +1, with two unpaired electrons and 74% of the atoms' spin on one N, three Cu, three Se and one Nb, it has 1 Nb at 1.91 Å and 3 Cu at 1.98 Å, where Se had 3 Cu at 2.42 Å and 1 Nb at 2.46 Å, and lies 0.7 Å off the site.", "At a charge of −1, HSE06 leaves a force of 1.0 eV/Å, net of any in the perfect cell, on an atom, so that state might gain up to some tenths of an eV by relaxing.", "The level (+1/0) lies so near the valence-band top that the charge +1 may not be stable."], "on_the_method": {"known_error": "Only two deep acceptors' levels were checked, which were 0.06 and 0.13 eV deeper than measured."}}, "run_times": {"this_property": ["Our DFT code, r²SCAN single point, 2 runs (16 atoms): 21 s (24 k-points) and 43 s (120 k-points) on 4 vCPUs (AMD EPYC).", "Our DFT code, r²SCAN single point with band energies (16 atoms, 24 k-points, bands at 50 k-points): 20 s on 16 vCPUs (AMD EPYC).", "Our DFT code, r²SCAN single point with band energies (16 atoms, 24 k-points, bands at 18 k-points): 38 s on 4 vCPUs (AMD EPYC).", "Our DFT code, HSE06 single point with band energies (16 atoms, 36 k-points, bands at 3 k-points): 4.2 min on 16 vCPUs (AMD EPYC).", "Our DFT code, r²SCAN single point with band energies (16 atoms, 48 k-points, bands at 4 k-points): 33 s on 4 vCPUs (Intel Xeon).", "Our DFT code, r²SCAN DFPT Γ-point phonons, permittivity and Born charges with their ground state (16 atoms, 48 k-points, further k-points of its own for the field's response): 1.9 min on 16 vCPUs (AMD EPYC).", "Our DFT code, r²SCAN DFPT Γ-point phonons with their ground state (16 atoms, 162 k-points): 2.4 min on 16 vCPUs (AMD EPYC).", "pydefect, finite-size charge corrections, 19 runs: 3 to 4 s each on 4 vCPUs (AMD EPYC), summing to 59 s.", "Its runs, timed or not, include those on the perfect crystal, and the semilocal search for the defect's structures."]}}